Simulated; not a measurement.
{"formula": "WO2F", "space_group": "C2/c", "property": "lattice thermal conductivity", "of": {"temperature_K": 300}, "method": {"name": "the phonons' Boltzmann equation with three-phonon, four-phonon and isotope scattering but none by spins, and wave-like tunnelling between branches, on forces from r²SCAN+U", "program": "The DFT code, phono3py 4.13 and FourPhonon 1.3, with our own scripts for the force constants", "known_error": "In our test of r²SCAN near 300 K on 44 crystals that are bonded in three dimensions, it lay typically 13% above single crystals' measured values and 50% above polycrystals', and one in ten was off by a factor of 2. None of those was a metal or a magnet, or held hydrogen."}, "notes": ["The conductivity is a mean over directions, for the perfect lattice as it is at 0 K, whether or not that survives to this temperature.", "The force constants were fitted to the forces in 78 randomly displaced supercells, with Born charges found by perturbation theory with PBEsol+U, on the crystal as relaxed in that, with a U of 6.2 eV on W.", "The forces are those of the antiferromagnetic state that was calculated, at 0 K. Heat that the spins carry is left out, and so is their scattering of phonons. That scattering would lower the lattice's part, above all where the spins are disordered. In our test at 300 K, MnF₂, MnO and MnTe, and NiO and Fe₂O₃ with a U, came out at 0.7 to 1.4 times their measured conductivities, but Cr₂O₃ at 3.4 times.", "The strongest bonds set the cubic forces' share, which says little of a loosely held atom.", "The carriers' medians are weighted by the heat that each mode carries, and that of the free path needn't be the product of the other two. These medians follow whichever modes still carry the heat, so more scattering can raise them.", "Branches are counted from the lowest at each wavevector.", "The phonons' mesh has 1,210 wavevectors, and a listed mode's share of the heat is that of all its equivalent wavevectors together. The modes nearest Γ also stand for the longer waves that the mesh misses, so their shares, and those of the lowest frequencies, depend on the mesh.", "Tunnelling between branches is in the conductivity, and is left out of the shares of the heat and of the medians.", "The crystal is taken as perfectly ordered, and any mixing of its elements on one kind of site, as in a solid solution, would usually lower the conductivity, and greatly if their masses differ widely.", "The heat capacity and the diffusivity too are the vibrations' alone.", "Wavevectors q are in the reciprocal axes of the conventional cell.", "The values leave out spin–orbit coupling.", "The remaining notes are on the crystal's structure and ground state.", "The gap in r²SCAN+U may be too narrow, but a U on Mo or W can also open a gap in a crystal that is really a metal.", "The magnetic orders were compared without spin–orbit coupling, which is strong on W, and can change which is lowest.", "r²SCAN+U can choose the wrong magnetic order, or give one to a crystal that really has none.", "A U can give moments to a compound with one d electron that really has none, as it does the metal SrVO₃, and VO₂, whose ions really pair."], "caution": "Some of these results are doubtful; see the notes after them.", "values": {"conductivity_W_per_m_K": 12, "conductivity_by_axis_W_per_m_K": {"a": 11, "b": 13, "c": 13}, "principal_conductivities_W_per_m_K": [10, 13, 13], "isotopically_pure_conductivity_W_per_m_K": 12, "conductivity_in_100_nm_grains_W_per_m_K": 10, "conductivity_by_axis_within_one_100_nm_grain_W_per_m_K": {"a": 9.7, "b": 11, "c": 11}, "frequency_below_which_heat_is_carried_in_100_nm_grains_cm-1": {"50%": 105, "90%": 312}, "percent_of_heat_by_the_lowest_three_branches_in_100_nm_grains": 55, "lattice_thermal_diffusivity_mm2_per_s": 5.5, "isochoric_heat_capacity_MJ_per_m3_K": 2.18, "heat_carriers": {"median_free_path_nm": 12, "median_speed_km_per_s": 4.4, "median_lifetime_ps": 2.1, "percent_of_heat_capacity_that_carries_half_the_heat": 7.4}, "frequency_below_which_heat_is_carried_cm-1": {"50%": 101, "90%": 299}, "percent_of_heat_by_frequency_cm-1": {"0 to 50": 8, "50 to 100": 42, "100 to 150": 24, "150 to 200": 9, "200 to 250": 4, "250 to 300": 3, "300 to 350": 3, "350 to 400": 3, "over 400": 4}, "percent_of_heat_by_branch": {"1": 26, "2": 18, "3": 14, "4": 10, "5": 5, "6": 5, "7 to 24": 21}, "modes_that_carry_the_most_heat": [{"branch": 2, "at": "q = (1/5, 1/11, 0)", "equivalent_wavevectors": 4, "frequency_cm-1": 42, "speed_km_per_s": 6.1, "lifetime_ps": 6.2, "percent_of_heat": 0.4}, {"branch": 2, "at": "q = (2/5, 1/11, 0)", "equivalent_wavevectors": 4, "frequency_cm-1": 52, "speed_km_per_s": 5.1, "lifetime_ps": 11, "percent_of_heat": 0.4}, {"branch": 1, "at": "q = (1/5, 1/11, 0)", "equivalent_wavevectors": 4, "frequency_cm-1": 37, "speed_km_per_s": 5.5, "lifetime_ps": 7.1, "percent_of_heat": 0.4}, {"branch": 2, "at": "q = (2/5, 1/11, −1/11)", "equivalent_wavevectors": 4, "frequency_cm-1": 71, "speed_km_per_s": 7.2, "lifetime_ps": 5.2, "percent_of_heat": 0.4}, {"branch": 3, "at": "q = (1/5, 0, −1/11)", "equivalent_wavevectors": 2, "frequency_cm-1": 39, "speed_km_per_s": 6.4, "lifetime_ps": 7.2, "percent_of_heat": 0.3}, {"branch": 1, "at": "q = (1/5, 1/11, 2/11)", "equivalent_wavevectors": 4, "frequency_cm-1": 55, "speed_km_per_s": 5.2, "lifetime_ps": 9.6, "percent_of_heat": 0.3}, {"branch": 1, "at": "q = (1/5, 2/11, 1/11)", "equivalent_wavevectors": 4, "frequency_cm-1": 52, "speed_km_per_s": 5.7, "lifetime_ps": 7.9, "percent_of_heat": 0.3}, {"branch": 1, "at": "q = (2/5, 1/11, −2/11)", "equivalent_wavevectors": 4, "frequency_cm-1": 50, "speed_km_per_s": 5.8, "lifetime_ps": 7.1, "percent_of_heat": 0.3}], "heat_capacity_weighted_anharmonic_linewidth_percent_of_frequency": 2.3, "cubic_forces_at_classical_thermal_displacements_percent_of_harmonic": 16, "four_phonon_percent_of_heat_carrying_phonons_scattering": 13, "tunnelling_percent_of_conductivity": 4}, "structure": {"cell": {"a": 9.743, "b": 5.394, "c": 5.4, "beta": 123.5}, "sites": [["W", "4c", 0.25, 0.25, 0], ["O", "8f", 0.2427, 0.0094, 0.7514], ["F", "4e", 0, 0.7282, 0.25]], "relaxed_in": "r²SCAN+U (U = 3 eV on W)", "starting_structure": "a calculated one from the Materials Project"}, "ground_state": {"method": "r²SCAN+U", "program": "dft", "energy_above_hull_meV_per_atom": 60, "magnetic_order": "antiferromagnetic"}, "notes_on_the_results": {"notes": ["Those differ slightly, which adds to the error of any difference between the runs, and can by itself fail a check.", "The direction of the lowest principal value lies along the normal to b and c.", "The conductivity would be 20% higher without four-phonon scattering, and 11% lower in the relaxation-time approximation.", "The grains' walls are taken to scatter every phonon. The conductivity in grains includes 0.50 W/(m K) of tunnelling, which was calculated again with the walls' scattering added to the modes' widths. The values by axis within one grain include tunnelling.", "Tunnelling isn't calculated again for the mean values without four-phonon scattering and with one isotope of each element, but is held at 0.49 W/(m K).", "By the fitted force constants, the lowest optical mode at Γ is 33 cm⁻¹, with 70% of its kinetic energy on F and 30% on O; and the lowest mode of the waves that double the cell, at q = (1/2, 1/2, 1/2), is 36 cm⁻¹, with 70% of its kinetic energy on F and 30% on O. Under 40 cm⁻¹ the fit can be off by tens of cm⁻¹, and can hide a weak instability. A mode can be low because its atoms are heavy, so these shares needn't show which atom is held most loosely. But a separate calculation by frozen waves gave 21 cm⁻¹ for the lowest optical mode at Γ. So at least one of the two calculations is off there, and the conductivity may be too.", "In its harmonic spectrum, by frozen waves, a mode at Γ or on the zone's boundary is too soft, beside the calculation's noise, to be sure of its frequency or that it's real.", "The remaining notes are on the crystal's structure and ground state.", "The crystal lies 60 meV per atom above another structure of this formula, one from the Materials Project in space group Imm2.", "The lowest calculated mixture of competing phases rests on the fitted energy of W, with which that metal's compounds are usually off by 0.1 eV for each of its atoms, and seldom by over 0.3. Alloys and other metal-rich compounds of W are left out in r²SCAN+U, and one of them might lower the mixture."]}, "run_times": {"this_property": ["Drawing of randomly displaced supercells: 2 s on 4 vCPUs (Intel Xeon).", "r²SCAN+U single point, 67 runs (spin-polarised): from 45 s (64 atoms, 2×2×2 k-mesh) to 9.1 min (48 atoms, 18 k-points) on 4 vCPUs, summing to 2.7 h.", "r²SCAN+U single point, 12 runs (spin-polarised): from 20 s (48 atoms, 12 k-points) to 51 s (80 atoms, 6 k-points) on 16 vCPUs, summing to 6.5 min.", "r²SCAN+U single point, 10 runs (spin-polarised): from 4 s (64 atoms, 2×2×2 k-mesh) to 5 s (80 atoms, 12 k-points) on one H100 GPU, summing to 45 s.", "r²SCAN+U single point (80 atoms, 6 k-points, spin-polarised): 1.9 min on 16 vCPUs (Intel Xeon 6975P-C).", "PBEsol+U single point, 4 runs (16 atoms, spin-polarised): from 10 s (36 k-points) to 22 s (24 k-points, light settings) on 4 vCPUs, summing to 53 s.", "PBEsol+U search for the lowest filling of the orbitals, 2 runs (16 atoms, 12 k-points, spin-polarised, light settings): 7 to 29 s each on 4 vCPUs.", "PBEsol+U relaxation, 2 runs (16 atoms, spin-polarised): 36 s (150 k-points, 4 steps) and 38 s (36 k-points, 13 steps) on 4 vCPUs (Intel Xeon 6975P-C).", "PBEsol+U single point with band energies, 2 runs (16 atoms, 150 k-points, spin-polarised): 28 s (bands at 36 k-points) and 61 s (bands at 92 k-points) on 4 vCPUs (Intel Xeon).", "PBEsol+U DFPT permittivity and Born charges with their ground state (16 atoms, 75 k-points, further k-points of its own for the field's response, spin-polarised): 4.3 min on 4 vCPUs (Intel Xeon Platinum 8375C).", "phono3py and FourPhonon, phonon Boltzmann transport with three-phonon scattering and randomly sampled four-phonon processes, after a fit of force constants to given forces (8 atoms, 1,210 three-phonon q-points): 5.7 min on 16 vCPUs (AMD EPYC).", "Together these used 15 vCPU-hours and 45 s of an H100."]}}